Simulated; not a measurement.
{"formula": "SeS2", "space_group": "C2", "property": "Seebeck coefficient against doping and temperature", "of": {"carriers": "electrons"}, "method": {"name": "Boltzmann equation at a constant relaxation time, on r²SCAN's bands with spin–orbit coupling and without rVV10", "program": "The DFT code and BoltzTraP2 26.3.1", "known_error": "In our only tests with gaps over 1 eV in r²SCAN, on three oxides and TiCoSb, whose gaps reach 2.2 eV, it fell short of all 14 measured coefficients, typically by a third."}, "notes": ["BoltzTraP2 interpolated the bands from 647 k-points that symmetry leaves distinct, and misses further points near the edges by about 2 meV.", "Each mass is that of one parabolic band with as many electrons and the same conductivity or Seebeck coefficient.", "The values without an axis are for grains of all orientations side by side. In so low a symmetry the axes are the conductivity's principal ones, which are found anew at each doping and temperature.", "While one sign of carrier conducts, the coefficient depends on how the relaxation time changes with energy, and not on its length. The second set of values has scattering in proportion to the density of states, which in doped crystals missed measurements by more, nearly always falling short, and sometimes had the wrong sign.", "Doping only moves the Fermi level in the static crystal's bands, which is crude at 10²¹ per cm³. Phonon drag and polarons are left out, and whether the crystal can be so doped or so heated isn't calculated.", "The remaining notes are on the crystal's structure and ground state.", "The gap in r²SCAN+rVV10 is typically 20 to 30% too narrow, by our tests."], "caution": "Some of these results are doubtful; see the notes after them.", "values": {"net_doping_per_cm3": [1e+18, 1e+19, 1e+20, 1e+21], "seebeck_coefficient_microvolt_per_K": {"300 K": [-523, -329, -168, -84], "600 K": [-680, -483, -297, -149], "900 K": [-761, -563, -368, -192]}, "seebeck_coefficient_with_scattering_by_density_of_states_microvolt_per_K": {"300 K": [-446, -251, -84, -28], "600 K": [-557, -360, -176, -61], "900 K": [-638, -440, -249, -103]}, "seebeck_coefficient_by_axis_microvolt_per_K": {"best conducting": {"300 K": [-504, -350, -188, -93], "600 K": [-708, -510, -322, -165], "900 K": [-784, -586, -390, -208]}, "second": {"300 K": [-544, -310, -147, -76], "600 K": [-650, -454, -270, -131], "900 K": [-733, -535, -342, -172]}, "third": {"300 K": [-520, -325, -160, -68], "600 K": [-654, -457, -270, -120], "900 K": [-727, -530, -335, -161]}}, "conductivity_over_relaxation_time_1e18_per_ohm_m_s": {"300 K": [0.025, 0.24, 2.3, 23], "600 K": [0.023, 0.23, 2.2, 21], "900 K": [0.021, 0.21, 2.1, 20]}, "conductivity_over_relaxation_time_by_axis_1e18_per_ohm_m_s": {"best conducting": {"300 K": [0.03, 0.3, 3.1, 38], "600 K": [0.034, 0.34, 3.5, 38], "900 K": [0.036, 0.36, 3.6, 36]}, "second": {"300 K": [0.03, 0.3, 2.6, 20], "600 K": [0.023, 0.23, 2.2, 18], "900 K": [0.018, 0.18, 1.8, 15]}, "third": {"300 K": [0.014, 0.14, 1.3, 10], "600 K": [0.011, 0.11, 1.1, 8.9], "900 K": [0.0092, 0.091, 0.89, 7.5]}}, "undoped_seebeck_coefficient_microvolt_per_K": {"900 K": 250}, "undoped_seebeck_coefficient_with_scattering_by_density_of_states_microvolt_per_K": {"900 K": 364}, "undoped_seebeck_coefficient_by_axis_microvolt_per_K": {"best conducting": {"900 K": 133}, "second": {"900 K": 354}, "third": {"900 K": 387}}, "undoped_conductivity_over_relaxation_time_1e18_per_ohm_m_s": {"900 K": 0.00038}, "undoped_conductivity_over_relaxation_time_by_axis_1e18_per_ohm_m_s": {"best conducting": {"900 K": 0.00056}, "second": {"900 K": 0.00037}, "third": {"900 K": 0.00019}}, "undoped_carriers_of_each_sign_per_cm3": {"900 K": 6800000000000000.0}, "fermi_level_above_the_conduction_band_bottom_eV": {"300 K": [-0.09, -0.03, 0.05, 0.2], "600 K": [-0.25, -0.13, 0.0, 0.17], "900 K": [-0.45, -0.27, -0.08, 0.13]}, "conductivity_mass_in_electron_masses": {"300 K": [1.1, 1.2, 1.2, 1.2], "600 K": [1.2, 1.2, 1.3, 1.3], "900 K": [1.3, 1.3, 1.4, 1.4]}, "seebeck_mass_in_electron_masses": {"300 K": [1.3, 1.3, 1.6, 3.0], "600 K": [2.1, 2.1, 2.3, 3.0], "900 K": [2.6, 2.7, 2.7, 3.0]}, "highest_power_factor_over_relaxation_time_1e10_W_per_m_K2_s": {"300 K": 16, "600 K": 48, "900 K": 73}, "doping_at_that_power_factor_per_cm3": {"300 K": 1e+21, "600 K": 1e+21, "900 K": 1e+21}, "seebeck_coefficient_at_that_power_factor_microvolt_per_K": {"300 K": -84, "600 K": -149, "900 K": -192}, "with_a_coefficient_of_at_least_100_microvolt_per_K": {"highest_power_factor_over_relaxation_time_1e10_W_per_m_K2_s": {"300 K": 15}, "doping_at_that_power_factor_per_cm3": {"300 K": 7e+20}, "seebeck_coefficient_at_that_power_factor_microvolt_per_K": {"300 K": -100}}, "gap_of_these_bands_eV": 1.66}, "structure": {"cell": {"a": 7.698, "b": 4.287, "c": 4.612, "beta": 90.78}, "sites": [["Se", "2a", 0, 0, 0], ["S", "4c", 0.0955, 0.3271, 0.3458]], "relaxed_in": "r²SCAN+rVV10", "starting_structure": "a calculated one from the Alexandria database"}, "ground_state": {"method": "r²SCAN+rVV10", "program": "dft", "energy_above_hull_meV_per_atom": 49, "magnetic_order": "none"}, "notes_on_the_results": {"notes": ["The bands have a gap of 1.66 eV, against a gap of 1.71 eV without spin–orbit coupling.", "Within 0.3 eV of their bottom, the conduction bands have minima at the zone-boundary point k = (0, 0, 0.5) (one valley), at a point near k = (0.99, 0.34, −0.5) (2 valleys, 0.11 eV higher) and at the zone-boundary point k = (0, 0, 0.5) (one valley, 0.12 eV higher). Here k is in the reciprocal axes of the conventional cell. Valleys with a barrier of under 15 meV between them count as one.", "The undoped values hang on the gap, and the coefficient above all on the assumption that electrons and holes have the same relaxation time. At 900 K they hold only for a perfect crystal, since a real one's defects can outnumber so few carriers. At 900 K the coefficient can be tens of μV/K off, since the sums count no state over 18 kT from the Fermi level. At 300 and 600 K the gap is too wide for the sums to give them.", "The highest power factor is sought among the dopings of 10¹⁷ to 10²¹ per cm³ that give the coefficient the carriers' own sign, and leave the Fermi level within 0.5 eV of the gap. At 300, 600 and 900 K it is still rising at one of those limits. At 300 K its coefficient is under 100 μV/K in size, so the carriers' own conduction of heat would leave a poor thermoelectric."]}, "run_times": {"this_property": ["r²SCAN single point, 2 runs (3 atoms): 8 s (120 k-points) and 12 s (480 k-points) on 4 vCPUs (Intel Xeon).", "r²SCAN single point with band energies, 3 runs (3 atoms, 120 k-points): from 5 s (bands at 39 k-points) to 10 s (bands at 206 k-points) on 4 vCPUs, summing to 23 s.", "r²SCAN+SOC single point with band energies, 3 runs (3 atoms, 120 k-points): from 9 s (bands at 139 k-points) to 11 s (bands at 244 k-points) on 16 vCPUs (AMD EPYC), summing to 30 s.", "BoltzTraP2, band interpolation and Boltzmann transport (3 atoms, 12 bands, 647 irreducible k-points): 15 s on 4 vCPUs (AMD EPYC).", "BoltzTraP2, band interpolation and search for valleys (3 atoms, 12 bands, 647 irreducible k-points): 9 s on 4 vCPUs (AMD EPYC).", "Together these used 12 vCPU-minutes."]}}